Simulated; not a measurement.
{"formula": "K2B12H12", "space_group": "Fm-3", "property": "Seebeck coefficient against doping and temperature", "of": {"carriers": "holes"}, "method": {"name": "Boltzmann equation at a constant relaxation time, on HSE06's bands with spin–orbit coupling, as our own script fitted them to its levels and r²SCAN's", "program": "The DFT code and BoltzTraP2 26.3.1", "known_error": "In our only tests with gaps over 1 eV in r²SCAN, on three oxides and TiCoSb, whose gaps reach 2.2 eV, it fell short of all 14 measured coefficients, typically by a third."}, "notes": ["BoltzTraP2 interpolated the bands from 60 k-points that symmetry leaves distinct, and misses further points near the edges by about 6 meV.", "Each mass is that of one parabolic band with as many holes and the same conductivity or Seebeck coefficient.", "While one sign of carrier conducts, the coefficient depends on how the relaxation time changes with energy, and not on its length. The second set of values has scattering in proportion to the density of states, which in doped crystals missed measurements by more, nearly always falling short, and sometimes had the wrong sign.", "Doping only moves the Fermi level in the static crystal's bands, which is crude at 10²¹ per cm³. Phonon drag and polarons are left out, and whether the crystal can be so doped or so heated isn't calculated.", "The remaining notes are on the crystal's structure and ground state.", "The gap in r²SCAN is typically 20 to 30% too narrow, by our tests."], "caution": "Some of these results are doubtful; see the notes after them.", "structure": {"cell": {"a": 10.551}, "sites": [["K", "8c", 0.25, 0.25, 0.25], ["B", "48h", 0, 0.0837, 0.1363], ["H", "48h", 0, 0.1414, 0.2339]], "relaxed_in": "r²SCAN", "starting_structure": "a measured one from the Crystallography Open Database"}, "values": {"net_doping_per_cm3": [1e+18, 1e+19, 1e+20, 1e+21], "seebeck_coefficient_microvolt_per_K": {"300 K": [862, 664, 465, 266], "600 K": [930, 732, 534, 336], "900 K": [969, 770, 572, 374]}, "seebeck_coefficient_with_scattering_by_density_of_states_microvolt_per_K": {"300 K": [861, 664, 466, 272], "600 K": [982, 784, 586, 390], "900 K": [1026, 828, 630, 432]}, "conductivity_over_relaxation_time_1e18_per_ohm_m_s": {"300 K": [0.0023, 0.023, 0.23, 2.2], "600 K": [0.0017, 0.017, 0.17, 1.7], "900 K": [0.0016, 0.016, 0.16, 1.6]}, "fermi_level_below_the_valence_band_top_eV": {"300 K": [-0.22, -0.16, -0.1, -0.03], "600 K": [-0.47, -0.35, -0.23, -0.11], "900 K": [-0.73, -0.55, -0.38, -0.19]}, "conductivity_mass_in_electron_masses": {"300 K": [12, 12, 12, 13], "600 K": [17, 17, 17, 17], "900 K": [18, 18, 18, 18]}, "seebeck_mass_in_electron_masses": {"300 K": [17, 17, 17, 17], "600 K": [15, 15, 15, 15], "900 K": [13, 13, 13, 13]}, "highest_power_factor_over_relaxation_time_1e10_W_per_m_K2_s": {"300 K": 15, "600 K": 19, "900 K": 22}, "doping_at_that_power_factor_per_cm3": {"300 K": 1e+21, "600 K": 1e+21, "900 K": 1e+21}, "seebeck_coefficient_at_that_power_factor_microvolt_per_K": {"300 K": 266, "600 K": 336, "900 K": 374}, "gap_of_these_bands_eV": 6.82}, "ground_state": {"method": "r²SCAN", "program": "dft", "energy_above_hull_meV_per_atom": 0, "magnetic_order": "none"}, "notes_on_the_results": {"notes": ["The holes are so heavy that they may hop rather than move in bands, which the calculation assumes.", "The bands are r²SCAN's, corrected by a fit to HSE06's own levels at 56 k-points. Near the edges the fit misses a point that is left out of it by about 11 meV, on average.", "The bands have a gap of 6.82 eV, against a gap of 6.13 eV in r²SCAN with spin–orbit coupling.", "Within 0.3 eV of their top, the valence bands have maxima at a point near k = (1, 0.42, 0) (one valley), at a point near k = (0.32, 0.32, 0.32) (one valley, 0.02 eV lower), at L (4 valleys, 0.12 eV lower), at X (3 valleys, 0.13 eV lower) and further off at other points. Here k is in the reciprocal axes of the conventional cell. Near the valence band's top the fit misses one of HSE06's own levels by 53 meV, so a valley there may be only the fit's, and the holes' masses and coefficients may be well off. Valleys with a barrier of under 15 meV between them count as one.", "The highest power factor is sought among the dopings of 10¹⁷ to 10²¹ per cm³ that give the coefficient the carriers' own sign, and leave the Fermi level within 0.5 eV of the gap. At 300, 600 and 900 K it is still rising at one of those limits."]}, "run_times": {"this_property": ["r²SCAN+SOC single point with band energies, 6 runs (26 atoms, 3×3×3 k-mesh): from 7 s (bands at 3 k-points) to 16 s (bands at 52 k-points) on 16 vCPUs (AMD EPYC), summing to 58 s.", "Gaussian-process model of a hybrid's correction to the bands, 4 runs: 1 to 2 s each on 4 vCPUs, summing to 5 s.", "HSE06+SOC single point with band energies, 3 runs (26 atoms, 16 k-points, light settings): from 42 s (bands at 5 k-points) to 1.7 min (bands at 28 k-points) on 16 vCPUs (AMD EPYC), summing to 4.0 min.", "BoltzTraP2, band interpolation and Boltzmann transport (26 atoms, 12 bands, 60 irreducible k-points): 4 s on 4 vCPUs (AMD EPYC).", "BoltzTraP2, band interpolation and search for valleys (26 atoms, 12 bands, 60 irreducible k-points): 3 s on 4 vCPUs (AMD EPYC).", "Together these used 81 vCPU-minutes."]}}